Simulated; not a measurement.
{"formula": "Cu2SiTe2Se", "space_group": "Cmc2_1", "property": "effective masses", "method": {"name": "r²SCAN without spin–orbit coupling or phonons, as the bare bands' conductivity masses, averaged over each edge's carriers at 300 K", "program": "The DFT code and BoltzTraP2 26.3.1"}, "notes": ["A carrier's mass is the harmonic mean over directions.", "The distance to the next band is the least at one k-point, among the states within 0.1 eV of the edge.", "Spin–orbit coupling on its heavy atoms can change the masses markedly.", "Coordinates of k are in the reciprocal axes of the conventional cell.", "The remaining notes are on the crystal's structure and ground state.", "r²SCAN puts Cu's and Ag's filled d levels too high, so such a compound's gap is typically 0.6 to 1.1 eV too narrow, and can close."], "caution": "Some of these results are doubtful; see the notes after them.", "values": {"electron_mass_mₑ": 0.5, "electron_masses_by_direction_mₑ": {"along c": 0.42, "along b": 0.55, "along a": 0.57}, "electron_density_of_states_mass_mₑ": 1.2, "effective_density_of_conduction_states_at_300_K_per_cm3": 3.3e+19, "conduction_bottom_at": "near k = (0.01, 0.65, 0.23)", "distance_to_the_next_conduction_band_eV": 0.39, "hole_mass_mₑ": 0.63, "hole_masses_by_direction_mₑ": {"along a": 0.48, "along b": 0.66, "along c": 0.84}, "hole_density_of_states_mass_mₑ": 0.96, "effective_density_of_valence_states_at_300_K_per_cm3": 2.4e+19, "valence_top_at": "near k = (1, 0.25, 0)", "distance_to_the_next_valence_band_eV": 0.25}, "structure": {"cell": {"a": 12.328, "b": 7.022, "c": 6.695}, "sites": [["Cu", "8b", 0.1559, 0.1746, 0], ["Si", "4a", 0, 0.3454, 0.4967], ["Te", "8b", 0.1651, 0.1727, 0.3803], ["Se", "4a", 0, 0.34, 0.8654]], "relaxed_in": "r²SCAN", "starting_structure": "a calculated one from the Alexandria database"}, "ground_state": {"method": "r²SCAN", "program": "dft", "energy_above_hull_meV_per_atom": 65, "magnetic_order": "none"}, "notes_on_the_results": {"notes": ["The gap of these bands, 0.49 eV, is well under HSE06's with spin–orbit coupling, 0.95, so their edges may be other states than the real ones, or have other shapes."], "on_the_method": {"known_error": "These bands' gap is far from HSE06's, which our tests don't cover, and a light band's mass can then be off by a factor of two or more."}}, "run_times": {"this_property": ["r²SCAN single point with band energies, 2 runs (12 atoms, 96 k-points): 20 s (bands at 2 k-points) and 32 s (bands at 40 k-points) on 4 vCPUs (AMD EPYC).", "r²SCAN single point with band energies, 5 runs (12 atoms, 96 k-points): from 30 s (bands at 99 k-points) to 46 s (bands at 320 k-points) on 16 vCPUs (AMD EPYC), summing to 3.0 min.", "BoltzTraP2, band interpolation and Boltzmann transport (12 atoms, 5 bands, 588 irreducible k-points): 17 s on 4 vCPUs (AMD EPYC).", "Together these used 53 vCPU-minutes."]}}